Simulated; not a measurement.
{"formula": "RbNaTiO3", "space_group": "C2/c", "property": "refractive index and optical absorption", "method": {"name": "r²SCAN by independent particles, moved to HSE06's gap, without excitons, local fields, phonons or spin–orbit coupling", "program": "dft", "known_error": "In our tests on 54 crystals with direct gaps over 1.2 eV, it missed the refractive index measured below the gap by 3% on average, while Abbe numbers were about a quarter too high, and absorption near the edge was often only half the measured."}, "notes": ["The onsets share the error of HSE06's gap. In our tests on 35 oxides of early transition metals to which it gave over 4 eV, HSE06's gap was always wider than the measured one, mostly an edge of absorption, by 1.0 eV on average.", "The remaining notes are on the crystal's structure and ground state.", "In a wide-gap oxide of Ti, V, Nb, Ta, Mo or W, the gap in r²SCAN is typically 0 to 15% below the measured edge of absorption, by our tests."], "values": {"refractive_index_at_long_wavelengths": 1.8, "electronic_permittivity": 3.25, "refractive_index_at_589_nm": 1.83, "refractive_index_at_589_nm_by_polarisation": {"along a": 1.77, "perpendicular to the ab plane": 1.86, "along b": 1.87}, "birefringence_at_long_wavelengths": 0.091, "birefringence_at_589_nm": 0.096, "abbe_number": 36, "onset_of_direct_absorption_at_1_per_μm_eV": 5.39, "onset_above_band_gap_eV": 0.07, "onset_of_direct_absorption_at_10_per_μm_eV": 5.55, "direct_absorption_at_589_nm_per_μm": 0, "efficiency_of_an_ideal_solar_cell_0.5_μm_thick_by_direct_absorption_percent": 0.0}, "structure": {"cell": {"a": 5.879, "b": 10.965, "c": 5.54, "beta": 92.3}, "sites": [["Rb", "4e", 0, 0.2326, 0.25], ["Na", "4e", 0, 0.9244, 0.25], ["Ti", "4e", 0, 0.5517, 0.25], ["O", "4e", 0, 0.7118, 0.25], ["O", "8f", 0.2146, 0.4924, 0.4985]], "relaxed_in": "r²SCAN", "starting_structure": "a calculated one from the Materials Project"}, "ground_state": {"method": "r²SCAN", "program": "dft", "energy_above_hull_meV_per_atom": 0, "magnetic_order": "none"}, "notes_on_the_results": {"notes": ["Every transition is moved up by 1.26 eV, which makes the least direct gap 5.39 eV, as in HSE06. The band gap in HSE06 is 5.32 eV, and without phonons nothing is absorbed between the two.", "The transition across r²SCAN's least direct gap, at Γ, is weak: its Kane energy 2|p|²/m is 0.53 eV, as a mean over polarisations. The first transition at that point whose mean Kane energy is 1 eV or more lies 1.14 eV higher.", "Some polarisation reaches 1 per μm at 5.39 eV, and at 6.09 eV all of them do, a spread of 0.69 eV. The first polarisation lies at 38° from c and the last along b, 90° apart.", "Up to 12 eV, the mean ε₂, smoothed, has peaks of 1.4 at 5.8 eV, 4.2 at 7.1 eV, 5.0 at 8.5 eV and 5.8 at 9.3 eV."]}, "run_times": {"this_property": ["HSE06 single point with band energies (12 atoms, 32 k-points, bands at 2 k-points): 13 s on 16 vCPUs (AMD EPYC).", "r²SCAN single point with independent-particle optics, 2 runs (12 atoms, 90 k-points): 15 s (1 k-point for the optics, 32 empty bands) and 2.6 min (48 empty bands) on 4 vCPUs (AMD EPYC).", "Together these used 15 vCPU-minutes."]}}